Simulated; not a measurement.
{"formula": "Na14LiBa14N6", "space_group": "Fm-3m", "property": "surface energy and work function", "of": {"face": "(1 0 0)", "terminations": ["4 Na, with Ba at 0.79 Å, 4 Na at 1.38 Å and 4 Na at 2.77 Å beneath it as cut", "Ba, with N at 2.45 Å beneath it as cut"]}, "method": {"name": "r²SCAN on a slab", "program": "dft", "known_error": "In our r²SCAN tests, work functions were 0.2 eV too low on average and up to 0.7 (37 faces of 16 crystals), and five elements' mean surface energies within 21% of measurement; compounds' are untested."}, "notes": ["The surface stress is rough: in our test on one face of a metal, it went from 0.8 to 1.9 N/m with the mesh and the thickness.", "The cut isn't flat, but goes round some atoms.", "The cut breaks 5.0 Na–Ba (4.17 Å) and 2.5 Na–Na (3.66 Å) bonds per nm², besides 20.0 Na–Ba (4.42 to 4.52 Å) contacts, for the two new faces together.", "The slab's two sides differ, so its energy and stress are their means, and any pair of numbers is in the order of the terminations.", "The slab is bare and stoichiometric. A learned potential (PET-OMat) chose its cut and starting positions, from which r²SCAN relaxed it, with its middle held. A reconstruction may have been missed, and no other thickness was tried."], "caution": "Some of these results are doubtful; see the notes after them.", "structure": {"cell": {"a": 17.907}, "sites": [["Na", "24d", 0, 0.25, 0.25], ["Na", "32f", 0.3272, 0.3272, 0.3272], ["Li", "4a", 0, 0, 0], ["Ba", "24e", 0.2832, 0, 0], ["Ba", "32f", 0.1019, 0.1019, 0.1019], ["N", "24e", 0.1464, 0, 0]], "relaxed_in": "r²SCAN", "starting_structure": "a calculated one from the Materials Project", "slab": {"atoms": 70, "thickness_A": 17.9, "surface_cell": {"a": 12.66, "b": 12.66, "gamma": 90.0}}}, "values": {"mean_surface_energy_J_per_m2": 0.27, "work_function_eV": [2.57, 2.37], "mean_tensile_surface_stress_averaged_over_directions_N_per_m": 0.2, "outer_atoms_move_out_from_slab_middle_A": [{"Na": -0.19}, {"Ba": -0.15}]}, "ground_state": {"method": "r²SCAN", "program": "dft", "energy_above_hull_meV_per_atom": 0, "magnetic_order": "none"}, "notes_on_the_results": {"notes": ["The atoms of so soft a crystal can stay where the learned potential left them, with forces under the limit, so the outer atoms' moves are unsure.", "Another cut of this face gives 0.26 J/m², as the mean of its two sides."]}, "run_times": {"this_property": ["The learned potential PET-OMat, first guess at the structure, which DFT may not use (35 atoms): 9 s on 4 vCPUs (Intel Xeon).", "The learned potential PET-OMat, screening and relaxations of candidate slabs, 3 runs (at most 112 atoms): from 64 s (1 face) to 4.9 min (8 faces) on 16 vCPUs (AMD EPYC), summing to 7.3 min.", "r²SCAN relaxation in a fixed cell, 6 runs (9 k-points, cell with vacuum): from 83 s (70 atoms, 4 steps) to 5.1 min (70 atoms, 6 steps) on 16 vCPUs (Intel Xeon), summing to 17 min.", "r²SCAN single point, 9 runs: from 47 s (35 atoms, 25 k-points, cell with vacuum) to 7.0 min (35 atoms, 220 k-points) on 16 vCPUs (Intel Xeon), summing to 28 min.", "Together these used 14 vCPU-hours.", "These runs were for 6 cuts of its faces together."]}}